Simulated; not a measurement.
{"formula": "C12H19BO4", "space_group": "P-1", "property": "spin–orbit splittings at the band edges", "method": {"name": "r²SCAN with spin–orbit coupling", "program": "dft", "known_error": "In our tests on 11 semiconductors with no atom heavier than tellurium, r²SCAN's split-off energies were typically 5% under the measured ones (in Carrier and Wei, arXiv:cond-mat/0403409), while its gaps are usually too narrow, and its spin splittings have had only one test against measurement (Sakano et al., arXiv:1205.3005)."}, "notes": ["The bands, and so the gap, were made self-consistent with spin–orbit coupling, with no atom moved.", "The crystal has an inversion, which with time reversal keeps every level twofold, so no band's spins are split.", "Coordinates of k are in the reciprocal axes of the conventional cell.", "The remaining notes are on the crystal's structure and ground state.", "In a crystal of molecules, the gap in r²SCAN+rVV10 was typically 35 to 45% narrower than by G₀W₀ in our tests."], "structure": {"cell": {"a": 7.768, "b": 8.607, "c": 9.205, "alpha": 101.93, "beta": 91.5, "gamma": 92.46}, "sites": [["C", "2i", 0.0083, 0.2048, 0.2125], ["C", "2i", 0.1, 0.7031, 0.8757], ["C", "2i", 0.1171, 0.2397, 0.4642], ["C", "2i", 0.1395, 0.7959, 0.0333], ["C", "2i", 0.1311, 0.3388, 0.6055], ["C", "2i", 0.1846, 0.0892, 0.438], ["C", "2i", 0.2115, 0.2851, 0.7199], ["C", "2i", 0.263, 0.0382, 0.557], ["C", "2i", 0.2797, 0.1343, 0.7008], ["C", "2i", 0.3082, 0.7829, 0.3991], ["C", "2i", 0.3768, 0.5096, 0.2671], ["C", "2i", 0.3821, 0.6279, 0.4154], ["H", "2i", 0.0212, 0.8215, 0.0935], ["H", "2i", 0.0314, 0.5898, 0.8782], ["H", "2i", 0.0573, 0.9091, 0.7821], ["H", "2i", 0.0768, 0.4546, 0.6214], ["H", "2i", 0.1339, 0.1819, 0.1627], ["H", "2i", 0.1729, 0.0127, 0.329], ["H", "2i", 0.1713, 0.7665, 0.3656], ["H", "2i", 0.2105, 0.9084, 0.0336], ["H", "2i", 0.2189, 0.7274, 0.094], ["H", "2i", 0.22, 0.6747, 0.8184], ["H", "2i", 0.2232, 0.3616, 0.8297], ["H", "2i", 0.245, 0.4851, 0.2212], ["H", "2i", 0.3086, 0.5791, 0.497], ["H", "2i", 0.3775, 0.8348, 0.3172], ["H", "2i", 0.4267, 0.3964, 0.28], ["H", "2i", 0.4421, 0.1428, 0.046], ["H", "2i", 0.4544, 0.5539, 0.1855], ["H", "2i", 0.4373, 0.8827, 0.7154], ["H", "2i", 0.4846, 0.3486, 0.5413], ["B", "2i", 0.3732, 0.0839, 0.834], ["O", "2i", 0.0327, 0.2994, 0.3596], ["O", "2i", 0.327, 0.8907, 0.5408], ["O", "2i", 0.3787, 0.1835, 0.9695], ["O", "2i", 0.4533, 0.9409, 0.8177]], "relaxed_in": "r²SCAN+rVV10", "starting_structure": "a measured one from the Crystallography Open Database"}, "values": {"r²SCAN_gap_without_the_coupling_eV": 3.71, "r²SCAN_gap_with_the_coupling_eV": 3.71, "valence_top_at": "zone-boundary point k = (0.5, −0.5, 0)", "conduction_bottom_at": "near k = (0.46, 0.29, 0)", "valence_spin_splitting_meV": 0, "valence_spin_splitting_coefficient_α_eV_Å": 0, "conduction_spin_splitting_meV": 0, "conduction_spin_splitting_coefficient_α_eV_Å": 0}, "ground_state": {"method": "r²SCAN+rVV10", "program": "dft", "energy_above_hull_meV_per_atom": 144, "magnetic_order": "none"}, "notes_on_the_results": {"notes": ["Without the coupling, neither edge is a threefold level that lies clear of the other bands, so no split-off energy is given.", "The remaining notes are on the crystal's structure and ground state.", "Its volume ends 6% smaller than in the measured structure from which it began. The calculation leaves out thermal and zero-point expansion."]}, "run_times": {"this_property": ["r²SCAN single point, 2 runs (72 atoms): 8 s (18 k-points) and 31 s (75 k-points) on 16 vCPUs (Intel Xeon).", "r²SCAN single point with band energies, 3 runs (72 atoms, 18 k-points): from 6 s (bands at 15 k-points) to 39 s (bands at 78 k-points) on 16 vCPUs, summing to 53 s.", "r²SCAN+SOC single point with band energies (72 atoms, 18 k-points, with a search for the band edges over many further k-points): 27 s on 16 vCPUs (Intel Xeon).", "Together these used 32 vCPU-minutes."]}}